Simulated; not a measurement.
{"formula": "Pb6MoO6(BO3)2", "space_group": "Cmcm", "property": "orbital make-up of the electronic states", "method": {"name": "r²SCAN+rVV10, with Löwdin's projections of the states", "program": "our DFT code", "known_error": "In our tests on 61 crystals, our DFT code and VASP agreed within 0.05 eV on a centre and 1 point on a share nine times in ten, but another choice of orbitals often changes a share by 10 to 60% of itself, and typically moves a centre by 0.1 eV, or by 0.3 for an early metal's d and 0.7 for a metal's p."}, "notes": ["Our DFT code projects the states on free atoms' orbitals, made orthogonal by Löwdin's method, and our own script averages over energy, so counts and shares are approximate.", "A shell's centre is the mean energy of the middle 80% of its filled states, over all its element's atoms, and its marks are the means around their 10% and 90% points. Its count includes its share of the bonds, so a formally empty shell has one too.", "What a shell has below the lowest energy that is counted, as in the 2s bands of N, O and F, is left out, so its count can be short.", "Energies are from the valence-band top, and states are counted down to −12 eV, or −17 for Pb 6s. A shell may have gaps between its marks, so its centre is a mean and needn't be a level. Weight in a distant band can pull a mark far out, and the centre too.", "The shares of the highest filled and the lowest empty state are means over any states that are degenerate with them. Those within 0.3 eV can differ, since a flatter band nearby can outweigh that state.", "The rest of the states lies in shells that aren't named, such as most elements' outer s, or in no orbital, as between the atoms. Most metals' empty p shells aren't projected on, so their neighbours' counts and shares take in part of that weight.", "These states are calculated without spin–orbit coupling, which would split Pb 6p.", "The remaining notes are on the crystal's structure and ground state.", "The gap in r²SCAN+rVV10 is typically 20 to 30% too narrow, by our tests."], "structure": {"cell": {"a": 18.364, "b": 6.279, "c": 11.717}, "sites": [["Pb", "8g", 0.2074, 0.2017, 0.25], ["Pb", "16h", 0.1042, 0.2621, 0.5918], ["Mo", "4c", 0, 0.2295, 0.25], ["B", "8e", 0.2466, 0, 0], ["O", "8e", 0.1709, 0, 0], ["O", "8f", 0, 0.0684, 0.1264], ["O", "8g", 0.0774, 0.4008, 0.25], ["O", "8g", 0.1465, 0.8728, 0.25], ["O", "16h", 0.2164, 0.4428, 0.5971]], "relaxed_in": "r²SCAN+rVV10", "starting_structure": "a calculated one from the Materials Project"}, "values": {"filled_shells": {"Pb 6s": {"electrons_per_atom": 1.8, "centre_eV": -5.9, "lower_mark_eV": -8.2, "upper_mark_eV": -1.0}, "Pb 6p": {"electrons_per_atom": 1.0, "centre_eV": -3.38, "lower_mark_eV": -6.3, "upper_mark_eV": -1.2}, "Mo 4d": {"electrons_per_atom": 3.5, "centre_eV": -4.94, "lower_mark_eV": -5.7, "upper_mark_eV": -3.9}, "B 2p": {"electrons_per_atom": 1.0, "centre_eV": -5.14, "lower_mark_eV": -7.2, "upper_mark_eV": -3.2}, "O 2p": {"electrons_per_atom": 4.9, "centre_eV": -3.3, "lower_mark_eV": -6.5, "upper_mark_eV": -1.3}}, "shares_within_0.3_eV_of_the_valence_band_top_percent": {"O 2p": 62, "Pb 6s": 26, "Pb 6p": 9, "Mo 4d": 1, "the rest": 2}, "shares_within_0.3_eV_of_the_conduction_band_bottom_percent": {"Pb 6p": 49, "Mo 4d": 24, "O 2p": 16, "Pb 6s": 1, "the rest": 10}, "shares_of_the_highest_filled_state_percent": {"O 2p": 61, "Pb 6s": 27, "Pb 6p": 10, "the rest": 2}, "shares_of_the_lowest_empty_state_percent": {"Pb 6p": 54, "Mo 4d": 24, "O 2p": 12, "the rest": 10}}, "ground_state": {"method": "r²SCAN+rVV10", "program": "our DFT code", "energy_above_hull_meV_per_atom": 0, "magnetic_order": "none"}, "run_times": {"this_property": ["Our DFT code, r²SCAN+rVV10 single point with density of states (42 atoms, 75 k-points, 500-point k-mesh for the density of states): 3.8 min on 16 vCPUs (Intel Xeon)."]}}